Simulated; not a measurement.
{"formula": "Sr3LaPd4", "space_group": "P4/mmm", "property": "orbital make-up of the electronic states", "method": {"name": "r²SCAN, with Löwdin's projections of the states", "program": "our DFT code", "known_error": "In our tests on 61 crystals, our DFT code and VASP agreed within 0.05 eV on a centre and 1 point on a share nine times in ten, but another choice of orbitals often changes a share by 10 to 60% of itself, and typically moves a centre by 0.1 eV, or by 0.3 for an early metal's d and 0.7 for a metal's p."}, "notes": ["Our DFT code projects the states on free atoms' orbitals, made orthogonal by Löwdin's method, and our own script averages over energy, so counts and shares are approximate.", "A shell's centre is the mean energy of the middle 80% of its filled states, over all its element's atoms, and its marks are the means around their 10% and 90% points. Its count includes its share of the bonds, so a formally empty shell has one too.", "Energies are from the Fermi level, and states are counted down to −12 eV, or −17 for La 5d. A shell may have gaps between its marks, so its centre is a mean and needn't be a level. Weight in a distant band can pull a mark far out, and the centre too.", "Densities of states are of both spins, and are converged to about 5%, except beside narrow peaks and in dips. Those at the Fermi level are averaged over about 0.1 eV, so beside a steep edge they take in its tail.", "The rest of the states lies in shells that aren't named, such as most elements' outer s, or in no orbital, as between the atoms. Most metals' empty p shells aren't projected on, so their neighbours' counts and shares take in part of that weight.", "The empty d shell of Sr is projected on for the shares, and not for the counts.", "The d shells of Sr and La are wide enough to take in part of the neighbours' states, so their weight in the filled states and at the Fermi level can be too high.", "The f shell of La is empty in the free atom, so its count is mixed in from other states, and its weight in the filled states and at the Fermi level depends much on the projection."], "values": {"filled_shells": {"La 5d": {"electrons_per_atom": 2.2, "centre_eV": -2.51, "lower_mark_eV": -3.9, "upper_mark_eV": -0.4}, "La 4f": {"electrons_per_atom": 0.2, "centre_eV": -2.57, "lower_mark_eV": -3.6, "upper_mark_eV": -0.6}, "Pd 4d": {"electrons_per_atom": 9.6, "centre_eV": -2.72, "lower_mark_eV": -3.5, "upper_mark_eV": -2.0}}, "states_at_the_fermi_level_per_eV_per_atom": 0.35, "mean_states_per_eV_per_atom_in_ranges_from_the_fermi_level": {"−1.5 to 0 eV": 0.43, "−0.3 to 0 eV": 0.25, "0 to 0.3 eV": 0.47, "0 to 1.5 eV": 0.61}, "shares_at_the_fermi_level_percent": {"Sr 4d": 33, "La 5d": 27, "Pd 4d": 11, "La 4f": 2, "the rest": 27}, "states_at_the_fermi_level_per_eV_per_atom_of_its_element": {"Sr 4d": 0.31, "La 5d": 0.75, "La 4f": 0.067, "Pd 4d": 0.076}}, "structure": {"cell": {"a": 3.702, "c": 14.844}, "sites": [["Sr", "1a", 0, 0, 0], ["Sr", "2g", 0, 0, 0.2484], ["La", "1b", 0, 0, 0.5], ["Pd", "2h", 0.5, 0.5, 0.1248], ["Pd", "2h", 0.5, 0.5, 0.3917]], "relaxed_in": "r²SCAN", "starting_structure": "a calculated one from the Alexandria database"}, "ground_state": {"method": "r²SCAN", "program": "our DFT code", "energy_above_hull_meV_per_atom": 50, "magnetic_order": "none"}, "notes_on_the_results": {"notes": ["Within 1.5 eV of the Fermi level the density of states, per eV and atom and averaged over about 0.1 eV, is highest (0.85) at +1.20 eV. Within 1.5 eV of the Fermi level it is lowest (0.24) at −0.20 eV."]}, "run_times": {"this_property": ["Our DFT code, r²SCAN single point with density of states, 2 runs (8 atoms, 300 k-points, 1,620-point k-mesh for the density of states): 17 to 18 s each on 16 vCPUs (AMD EPYC).", "Of these, the runs added for the analysis of the shells (methods run: r²SCAN) used 4.5 vCPU-minutes.", "Of these, the runs added for the analysis of the Fermi level (methods run: r²SCAN) used 4.8 vCPU-minutes.", "A calculation may also rest on runs that weren't added for it."]}}